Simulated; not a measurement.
{"formula": "CrRh2Au", "space_group": "P4/mmm", "property": "electric field gradients and quadrupole couplings", "method": {"name": "r²SCAN", "program": "dft", "known_error": "These runs use the DFT code's usual PAW data, as the ground state did."}, "notes": ["The gradients are for atoms at rest. Vzz is the tensor's principal value of largest size. A coupling is the size of eQVzz/h, for the isotope's tabulated quadrupole moment Q (Stone, IAEA, INDC(NDS)-0833, 2021).", "Spin–orbit coupling is left out, which can move the gradients at and beside Au. In our tests it moved some heavy elements' by next to nothing, and Bi's in Bi₂Se₃ by over half.", "The gradients are those of the magnetic state, whose order, uneven filling of the orbitals or slight distortion can give a site a gradient or an asymmetry that the structure's symmetry forbids. Where it makes a site's atoms differ, the largest is given. An NQR line leaves out the hyperfine field of that order, which would split it.", "The remaining notes are on the crystal's structure and ground state.", "r²SCAN puts the magnetic metals Cr, Fe and Co too low in energy beside many of their compounds, so one that has been made can seem unstable, most of all where that element is among its competing phases.", "r²SCAN can give a metal moments that are too large, or that the real one lacks, and can choose the wrong order."], "caution": "Some of these results are doubtful; see the notes after them.", "structure": {"cell": {"a": 2.729, "c": 7.79}, "sites": [["Cr", "1a", 0, 0, 0], ["Rh", "2h", 0.5, 0.5, 0.2247], ["Au", "1b", 0, 0, 0.5]], "relaxed_in": "r²SCAN", "starting_structure": "a calculated one from the Alexandria database"}, "values": {"sites": {"Cr": {"Vzz_1e21_V_per_m2": -1.46, "asymmetry": 0.0, "isotope": "53Cr", "quadrupole_coupling_size_MHz": 5.29, "highest_NQR_line_MHz": 2.65}, "Rh": {"Vzz_1e21_V_per_m2": 0.48, "asymmetry": 0.0}, "Au": {"Vzz_1e21_V_per_m2": 3.48, "asymmetry": 0.0, "Vzz_axis": "along c", "isotope": "197Au", "quadrupole_coupling_size_MHz": 46.0, "highest_NQR_line_MHz": 23.0}}}, "ground_state": {"method": "r²SCAN", "program": "dft", "energy_above_hull_meV_per_atom": 82, "magnetic_order": "antiferromagnetic"}, "notes_on_the_results": {"notes": ["By Löwdin's projections in the DFT code, Au's d orbitals hold 9.66 electrons, and dxy + dx²−y² − (dxz + dyz)/2 − dz² is −0.01, with z along the axis of Vzz. These counts move charge from anions to cations, so they compare only between sites with like neighbours, and to about 0.03 electron. A positive imbalance makes Vzz more positive, but uneven p orbitals, which aren't counted, often outweigh it.", "The gradient at Au is less sure than the known error says. Those of linear gold(I) were 11 to 38% too small, and those of square-planar gold(III) up to 1.9 mm/s off, most of all where the measured one is near zero.", "At Cr and Rh, a coarser mesh of k-points may change the gradient by up to a quarter, or by 0.04 × 10²¹ V/m² where it is small."]}, "run_times": {"this_property": ["r²SCAN single point with electric field gradients (8 atoms, 3,456 k-points, spin-polarised): 90 s on 16 vCPUs (Intel Xeon).", "r²SCAN single point with electric field gradients on a coarser k-mesh as a check (8 atoms, 1,600 k-points, spin-polarised): 2.9 min on 4 vCPUs (Intel Xeon).", "r²SCAN single point (8 atoms, 2,304 k-points, spin-polarised): 20 s on 16 vCPUs (AMD EPYC).", "Together these used 41 vCPU-minutes."]}}